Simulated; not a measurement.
{"series": "surface segregation, as the dopant changes (its sublattice: anion sites; crystal: AlN; face: (11-20); cover: none)", "what_changes": "the dopant", "about": "These values are gathered from the members' own records, and the series may have further members that aren't given here. A pair of members is compared in the methods that have both. The methods disagree on it if two put it in opposite orders, each by more than any stated margin, and it's otherwise too close to tell if one is within that margin. Signs are counted likewise. A percentage is null where the mean size is within the margin. Agreement between methods doesn't show that they're right.", "quantities": [{"quantity": "the segregation energy from a deep layer to the lowest site in the outermost layer of the atoms that it replaces, with any cover left in place, in eV", "methods_and_checks": ["Plane-wave PAW DFT on slabs in VASP 6.6.1, with no zero-point terms. The structures were relaxed with r²SCAN+rVV10, and any other method is a single point on those. This sort of step missed our check against measurements. Against 6 measured segregation enthalpies on Si(001) and Ge(001), r²SCAN+rVV10 was off by 0.29 eV on average (53% of their mean size), and too low in 4. On the same structures the error was 0.30 eV (53%) in HSE06-D3(BJ), 0.26 eV (47%) in rev-vdW-DF2, 0.28 eV (51%) in RPBE. Of 9 differences over 0.3 eV between those cases, r²SCAN+rVV10 had the right sign in 8, and was off by 0.39 eV (72%) on average. The references are all one laboratory's, from growth that may not have reached equilibrium, and no compound was checked. These checks, and any counts of repeated searches, are from calculations in our DFT code, another code. On our DFT code's structures for 81 cases, VASP's barriers and energies differed from that code's by a mean 0.016 eV in r²SCAN+rVV10 (1.4% of their mean size), by 0.009 eV or less in HSE06-D3(BJ) and RPBE (under 1%), and by 0.031 eV in rev-vdW-DF2 (3%). In the 38 quickest of 64 cases that were repeated whole, r²SCAN+rVV10's values differed by a median 0.013 eV (1%). But three of those searches ended with another path or site, and had values up to fourfold, or 1.5 eV, apart. RPBE has no dispersion term, so can put a state that dispersion binds, as it does a large adsorbed molecule, far too high. The methods' agreement is therefore also counted without it. "], "members": [{"member": "As", "r²SCAN+rVV10": -4.43, "HSE06-D3(BJ)": -4.18, "rev-vdW-DF2": -4.33, "RPBE": -4.42}, {"member": "C", "r²SCAN+rVV10": -1.04, "HSE06-D3(BJ)": -1.13, "rev-vdW-DF2": -0.89, "RPBE": -0.85}, {"member": "P", "r²SCAN+rVV10": -3.44, "HSE06-D3(BJ)": -3.21, "rev-vdW-DF2": -3.3, "RPBE": -3.34}, {"member": "S", "note": "Its own record lists a doubt. Its deep reference's carrier is trapped far from the dopant, so the value depends on that depth.", "r²SCAN+rVV10": -3.11, "HSE06-D3(BJ)": -3.03, "rev-vdW-DF2": -2.97, "RPBE": -3.05}, {"member": "Sb", "note": "Its own record lists a doubt.", "r²SCAN+rVV10": -7.61, "HSE06-D3(BJ)": -7.06, "rev-vdW-DF2": -7.26, "RPBE": -7.38}], "agreement": {"margin": 0.03, "all methods but RPBE": {"on_each_member's_sign": {"agree": 5, "disagree": 0}, "on_each_pair's_order": {"agree": 10, "disagree": 0}}, "all methods": {"on_each_member's_sign": {"agree": 5, "disagree": 0}, "on_each_pair's_order": {"agree": 10, "disagree": 0}}, "HSE06-D3(BJ) against r²SCAN+rVV10": {"on_each_member's_sign": {"agree": 5, "disagree": 0}, "on_each_pair's_order": {"agree": 10, "disagree": 0}, "mean_difference": 0.204, "mean_absolute_difference_as_percent_of_the_mean_size": 6.1, "mean_absolute_difference_in_changes_between_members_as_percent_of_their_mean_size": 10.0}, "rev-vdW-DF2 against r²SCAN+rVV10": {"on_each_member's_sign": {"agree": 5, "disagree": 0}, "on_each_pair's_order": {"agree": 10, "disagree": 0}, "mean_difference": 0.176, "mean_absolute_difference_as_percent_of_the_mean_size": 4.5, "mean_absolute_difference_in_changes_between_members_as_percent_of_their_mean_size": 3.5}, "RPBE against r²SCAN+rVV10": {"on_each_member's_sign": {"agree": 5, "disagree": 0}, "on_each_pair's_order": {"agree": 10, "disagree": 0}, "mean_difference": 0.118, "mean_absolute_difference_as_percent_of_the_mean_size": 3.0, "mean_absolute_difference_in_changes_between_members_as_percent_of_their_mean_size": 3.9}}}, {"quantity": "the segregation energy from a deep layer to the lowest site in the second outermost layer of the atoms that it replaces, with any cover left in place, in eV", "methods_and_checks": ["Plane-wave PAW DFT on slabs in VASP 6.6.1, with no zero-point terms. The structures were relaxed with r²SCAN+rVV10, and any other method is a single point on those. This sort of step missed our check against measurements. Against 6 measured segregation enthalpies on Si(001) and Ge(001), r²SCAN+rVV10 was off by 0.29 eV on average (53% of their mean size), and too low in 4. On the same structures the error was 0.30 eV (53%) in HSE06-D3(BJ), 0.26 eV (47%) in rev-vdW-DF2, 0.28 eV (51%) in RPBE. Of 9 differences over 0.3 eV between those cases, r²SCAN+rVV10 had the right sign in 8, and was off by 0.39 eV (72%) on average. The references are all one laboratory's, from growth that may not have reached equilibrium, and no compound was checked. These checks, and any counts of repeated searches, are from calculations in our DFT code, another code. On our DFT code's structures for 81 cases, VASP's barriers and energies differed from that code's by a mean 0.016 eV in r²SCAN+rVV10 (1.4% of their mean size), by 0.009 eV or less in HSE06-D3(BJ) and RPBE (under 1%), and by 0.031 eV in rev-vdW-DF2 (3%). In the 38 quickest of 64 cases that were repeated whole, r²SCAN+rVV10's values differed by a median 0.013 eV (1%). But three of those searches ended with another path or site, and had values up to fourfold, or 1.5 eV, apart. RPBE has no dispersion term, so can put a state that dispersion binds, as it does a large adsorbed molecule, far too high. The methods' agreement is therefore also counted without it. "], "members": [{"member": "As", "r²SCAN+rVV10": -0.74, "HSE06-D3(BJ)": -0.66, "rev-vdW-DF2": -0.71, "RPBE": -0.73}, {"member": "C", "r²SCAN+rVV10": -0.23, "HSE06-D3(BJ)": -0.22, "rev-vdW-DF2": -0.23, "RPBE": -0.23}, {"member": "P", "r²SCAN+rVV10": -0.52, "HSE06-D3(BJ)": -0.46, "rev-vdW-DF2": -0.48, "RPBE": -0.49}, {"member": "S", "note": "Its own record lists a doubt. Its deep reference's carrier is trapped far from the dopant, so the value depends on that depth.", "r²SCAN+rVV10": -1.38, "HSE06-D3(BJ)": -1.37, "rev-vdW-DF2": -1.28, "RPBE": -1.32}, {"member": "Sb", "note": "Its own record lists a doubt.", "r²SCAN+rVV10": -1.72, "HSE06-D3(BJ)": -1.49, "rev-vdW-DF2": -1.66, "RPBE": -1.7}], "agreement": {"margin": 0.03, "all methods but RPBE": {"on_each_member's_sign": {"agree": 5, "disagree": 0}, "on_each_pair's_order": {"agree": 10, "disagree": 0}}, "all methods": {"on_each_member's_sign": {"agree": 5, "disagree": 0}, "on_each_pair's_order": {"agree": 10, "disagree": 0}}, "HSE06-D3(BJ) against r²SCAN+rVV10": {"on_each_member's_sign": {"agree": 5, "disagree": 0}, "on_each_pair's_order": {"agree": 10, "disagree": 0}, "mean_difference": 0.078, "mean_absolute_difference_as_percent_of_the_mean_size": 8.5, "mean_absolute_difference_in_changes_between_members_as_percent_of_their_mean_size": 13.3}, "rev-vdW-DF2 against r²SCAN+rVV10": {"on_each_member's_sign": {"agree": 5, "disagree": 0}, "on_each_pair's_order": {"agree": 10, "disagree": 0}, "mean_difference": 0.046, "mean_absolute_difference_as_percent_of_the_mean_size": 5.0, "mean_absolute_difference_in_changes_between_members_as_percent_of_their_mean_size": 6.0}, "RPBE against r²SCAN+rVV10": {"on_each_member's_sign": {"agree": 5, "disagree": 0}, "on_each_pair's_order": {"agree": 10, "disagree": 0}, "mean_difference": 0.024, "mean_absolute_difference_as_percent_of_the_mean_size": 2.6, "mean_absolute_difference_in_changes_between_members_as_percent_of_their_mean_size": 3.6}}}]}